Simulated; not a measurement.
{"formula": "Pd3Zn", "space_group": "Pm-3m", "property": "relaxed structure and formation energy", "method": {"name": "r²SCAN", "program": "dft", "known_error": "On alloys and other crystals with few anions or none in our tests, it missed measured formation enthalpies by 0.05 eV per atom and volumes by 1.5% on average. Its competing phases and elements may have used any of our builds. Put on one zero, their energies agreed within 0.13 meV per atom in nine of ten, but about one magnetic run in fifty ended in another state."}, "notes": ["A learned potential took the relaxation's first steps, and DFT finished it. No distortion of lower symmetry was looked for, except any that an order of spins or orbitals brings, so the crystal may be unstable against one.", "The hull is built from a list of measured and predicted phases of these elements, in the same method. Most of those were relaxed by a learned potential and then loosely by DFT, which in a few left the potential's cell as it was.", "In our tests the cohesive energies of 22 transition metals missed by 0.4 eV per atom on average, and a compound carries its elements' errors in proportion.", "The states at the Fermi level are averaged over about 0.1 eV.", "The formation energy is relative to fcc Pd (ferromagnetic in r²SCAN, unlike the real metal; the moments lower that metal by about 10 meV per Pd atom) and hcp Zn."], "values": {"formation_energy_eV_per_atom": -0.316, "energy_above_hull_meV_per_atom": 47, "cohesive_energy_eV_per_atom": 3.76, "band_gap_eV": 0.0, "states_at_fermi_level_per_eV_per_atom": 1.0, "unenhanced_sommerfeld_coefficient_mJ_per_K2_per_mol_of_atoms": 2.36, "density_g_per_cm3": 11.0, "volume_Å3_per_atom": 14.52, "magnetic_order": "none", "dimensions_of_bonding": 3, "is_polar": false, "nearest_neighbours_Å": {"Pd–Pd": 2.74, "Pd–Zn": 2.74}, "neighbours": {"Pd": "8 Pd at 2.74 Å and 4 Zn at 2.74 Å [cuboctahedron]", "Zn": "12 Pd at 2.74 Å [cuboctahedron]"}, "shortest_distances_of_other_pairs_Å": {"Zn–Zn": 3.87}, "lowest_mixture_of_other_formulas": [{"formula": "Pd2Zn", "space_group": "Pnma", "share_of_atoms": 0.625, "formation_energy_eV_per_atom": -0.48, "structure_is_from": "the Materials Project"}, {"formula": "Pd8Zn", "space_group": "I4/mmm", "share_of_atoms": 0.375, "formation_energy_eV_per_atom": -0.166, "structure_is_from": "OQMD"}], "energy_above_that_mixture_meV_per_atom": 47}, "structure": {"cell": {"a": 3.872}, "sites": [["Pd", "3c", 0, 0.5, 0.5], ["Zn", "1a", 0, 0, 0]], "relaxed_in": "r²SCAN", "before_relaxation": {"source": "a calculated one from the Materials Project", "space_group": "Pm-3m", "cell": {"a": 3.877}, "sites": [["Pd", "3c", 0, 0.5, 0.5], ["Zn", "1a", 0, 0, 0]]}}, "notes_on_the_results": {"notes": ["Another structure of this formula, one from the Materials Project in space group I4/mmm, lies 23 meV per atom below the crystal. That structure has a formation energy of −0.338 eV per atom and 14.5 Å³ per atom, and is listed with 4 atoms in its primitive cell. On its own mesh of k-points, that structure's gap is zero in r²SCAN.", "No lower state came from starting with parallel or opposed spins."]}, "run_times": {"relaxation_and_ground_state": ["The learned potential PET-MAD, first guess at the structure, which DFT may not use (4 atoms): 8 s on 4 vCPUs (AMD EPYC).", "r²SCAN single point, 11 runs: from 5 s (4 atoms, 9×9×9 k-mesh, light settings) to 20 s (8 atoms, 432 k-points, spin-polarised, light settings) on 4 vCPUs (Intel Xeon), summing to 1.7 min.", "r²SCAN relaxation, 2 runs (4 atoms): 6 s (686 k-points, 4 steps) and 21 s (3,456 k-points, 5 steps) on 4 vCPUs (Intel Xeon).", "r²SCAN single point with band energies (4 atoms, 686 k-points, bands at 140 k-points): 9 s on 4 vCPUs (Intel Xeon).", "Together these used 9.8 vCPU-minutes."]}}